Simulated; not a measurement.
{"step": "cyclo[CHCHCHCHCHCHCHCH]* → CHCHCHCHCHCHCHCH*", "face": "Cu(111)", "about": "Part of a network of reactions for the thermal atomic layer deposition of Cu on itself. The slab was cut from the crystal at rev-vdW-DF2's lattice (a = 3.608 Å), and is 6.2 Å thick, with its lowest 50% of atoms held. In rev-vdW-DF2's tests of this slab with Cl, CO and an adatom, a finer k-mesh than the energies' moved an energy of adsorption by up to 0.02 eV (1.4%), a wider cell (where the site was the same) by 0.03 eV (2.2%), and more held layers by 0.04 eV (3.0%), where the percentages are of those energies' mean size.", "method": "Plane-wave PAW DFT in our DFT code. rev-vdW-DF2 made the structures and vibrations, from starts that learned potentials proposed, and r²SCAN+rVV10, optB88-vdW and RPBE are single points on those structures. optB88-vdW is close kin to rev-vdW-DF2, so their agreement shows little, and RPBE has no dispersion, so it binds large fragments too weakly. A star marks what is adsorbed. Each fragment is alone in its cell on a clean face, where a film that grows is crowded and rough. Energies are electronic, with no zero-point energy unless they say so. The slab is Cu64, with its lowest 32 atoms held, in a cell of 0.90 nm² by 22.5 Å, with a dipole correction. Its k-mesh is 2×2 shifted for structures and 4×4 shifted for energies, which are extrapolated from a Gaussian smearing of 0.2 eV. Each energy had a search for lower electronic states. rev-vdW-DF2's also tested for a magnet, and the other methods have spin only where it found one. Wavenumbers are with the slab held still, so by the reduced mass the stretch of a bond to one of its atoms is too low, by up to about half where that atom is much the lighter. Reactants and products are each at their lowest found, and apart, from runs that aren't among those timed here. Free molecules and solids were relaxed in rev-vdW-DF2 too, in cells and meshes of their own, and each method has one cutoff for them and the slab. Atoms count as bonded within 1.22 times the sum of their covalent radii plus 0.1 Å, and hollows of different stacking aren't told apart.", "search": "The learned potential PET-MAD began 18 scans and 40 guesses with the bonds half made, and refined the lowest, which it also tried at 24 other places. Another learned potential climbed from 32 copies of the lowest tops. DFT tried 1 of the lowest paths, and a lower one may exist. Moves between sites and conformers are taken to be faster than the step. One calculator jumped between all these structures, which is the likely cause of any warning on its trajectory's energy.", "known_errors": ["Against 15 barriers of small molecules on Ru, Rh, Ir and NiAl, derived from measurements (three are those of functionals that match molecular beams, one of them RPBE), the mean absolute error was 0.41 eV (46% of the mean size) in rev-vdW-DF2, 0.50 (55%) in r²SCAN+rVV10, 0.35 (39%) in optB88-vdW and 0.16 (18%) in RPBE. On average rev-vdW-DF2 put the 7 from the gas 0.56 eV (77%) too low, the 5 splittings on the surface 0.29 eV (31%) too low and the 3 recombinations 0.28 eV (22%) too high. In rev-vdW-DF2, 29 differences between them of over 0.2 eV (0.87 on average) were 58% off, and 86% had the right sign. So rev-vdW-DF2 missed our pass mark (0.2 eV and 25%, with differences under 50% off and 85% right in sign). RPBE met it. Trends between faces are barely tested. No measured case had a halogen, a precursor or a large ligand, or was on Mo or a silicide.", "A random 162 steps were searched again on PET-MAD alone, about three times as hard and from another seed. In rev-vdW-DF2 its top was over 0.1 eV lower (about 14% of a typical barrier) in 24, and that much higher in 11. Only 10 of the lower ones were converged saddles that lead to the products, and those were at most 0.5 eV lower.", "As a test of the program alone, VASP made r²SCAN+rVV10 single points on the same structures for 1099 steps of smaller fragments without spin. Its barriers differed from our DFT code's by a mean 0.004 eV (0.6% of their mean size), and by at most 0.03."], "outcome": "On the lowest proposed path DFT couldn't converge this step's saddle, so the barrier is only an estimate, which may be too high or too low. The top is no stationary point: DFT relaxed it with its reacting coordinates held where PET-MAD's path was highest, and with springs on any other bond within the adsorbate that was about to part. ", "reaction_energy_eV": {"rev-vdW-DF2": 1.15, "r²SCAN+rVV10": 0.98, "optB88-vdW": 1.22, "RPBE": 1.28, "range": "0.30 eV, 26% of their mean size (0.24 eV without RPBE)", "signs": "agree"}, "in_rev-vdW-DF2": {"apart": {"cyclo[CHCHCHCHCHCHCHCH]*": "C to 1 Cu (×7)", "CHCHCHCHCHCHCHCH*": "C to 3 Cu (×2); C to 1 Cu (×6)"}, "at_the_top": {"bonds_to_the_slab_Å": {"C3–Cu(s)": [2.3], "C5–Cu(s)": [2.18], "C7–Cu(s)": [2.26], "C9–Cu(s)": [2.22], "C13–Cu(s)": [2.04, 2.17, 2.35], "C15–Cu(s)": [2.02, 2.08, 2.22]}, "own_bonds_Å": {"C1–C3": 1.45, "C3–C5": 1.41, "C5–C7": 1.46, "C7–C9": 1.4, "C9–C11": 1.48, "C11–C13": 1.36, "C1–C15": 1.38}, "bader_charge_e": -0.95, "bader_charges_e": {"C1": -0.05, "C3": -0.09, "C5": -0.1, "C7": -0.08, "C9": -0.1, "C11": -0.01, "C13": -0.34, "C15": -0.37}, "work_function_eV": {"clean": 5.02, "with_it": 3.92}, "d_band_centre_of_the_bonded_atoms_when_clean_eV": -2.44, "largest_move_of_a_slab_atom_Å": 0.24, "wavenumbers_cm-1": "98i 78 93 125 164 189 197 212 271 289 345 353 435 444 562 586 663 700 736 767 794 821 877 893 900 928 948 1009 1144 1152 1219 1262 1265 1302 1380 1415 1443 1452 1476 1509 2847 2901 2947 2953 2962 2982 2990 3007", "structure_Å": "C1 0.00 0.00 2.36; H2 0.62 0.38 3.18; C3 -1.27 0.69 2.25; H4 -1.20 1.75 2.54; C5 -2.62 0.28 2.21; H6 -3.30 1.13 2.35; C7 -3.39 -0.96 2.23; H8 -4.46 -0.73 2.32; C9 -3.12 -2.33 2.31; H10 -4.01 -2.93 2.53; C11 -1.85 -3.02 2.61; H12 -1.67 -3.19 3.68; C13 -0.95 -3.48 1.70; H14 -0.07 -3.96 2.17; C15 0.50 -1.03 1.58; H16 1.39 -1.50 2.06; Cu(s) -2.06 0.46 0.11; Cu(s) -3.35 -1.85 0.15; Cu(s) -1.99 -4.09 0.05; Cu(s) 0.53 -4.10 -0.01; Cu(s) -0.67 -1.93 0.20; Cu(s) 1.83 -1.82 -0.01; Cu(s) 0.57 0.41 0.08"}}, "notes": ["In RPBE the reactant lies above the free molecule at this structure, so that method's rates here mean little.", "No barrier was sought between the gas and its adsorbed state."], "run_times": ["a search for a fragment's poses with the learned potential PET-MAD (80 atoms): 662 s on 16 vCPUs (AMD EPYC).", "a search for a step's saddles with the learned potential PET-MAD (80 atoms): 1,236 s on 16 vCPUs (AMD EPYC).", "rev-vdW-DF2 search for a saddle and its ends in our DFT code, with the learned potential PET-MAD choosing the steps, 2 runs (80 atoms): 903 to 2,607 s each on 16 vCPUs (Intel Xeon).", "rev-vdW-DF2 relaxation of a slab in our DFT code (64 atoms): 33 s on 16 vCPUs (AMD EPYC).", "rev-vdW-DF2 single point on a slab in our DFT code, with a search for lower electronic states, 3 runs (64 to 80 atoms): 61 to 545 s each on 16 vCPUs (AMD EPYC, Intel Xeon).", "r²SCAN+rVV10 single point on a slab in our DFT code, with a search for lower electronic states, 2 runs (64 to 80 atoms): 156 to 546 s each on 16 vCPUs (AMD EPYC, Intel Xeon).", "optB88-vdW single point on a slab in our DFT code, with a search for lower electronic states, 2 runs (64 to 80 atoms): 51 to 59 s each on 16 vCPUs (AMD EPYC).", "RPBE single point on a slab in our DFT code, with a search for lower electronic states, 2 runs (64 to 80 atoms): 42 to 64 s each on 16 vCPUs (AMD EPYC).", "searches for saddles and their ends with a learned potential, and not DFT (80 atoms): 18 s on one shared H100.", "rev-vdW-DF2 force constants of an adsorbate by finite differences in our DFT code, 3 runs (80 atoms): 344 to 1,021 s each on 16 vCPUs (AMD EPYC, Intel Xeon)."]}